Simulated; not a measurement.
{"formula": "MnCu3", "space_group": "P6_3/mmc", "property": "relaxed structure and formation energy", "method": {"name": "r²SCAN", "program": "dft", "known_error": "On magnetic metals in our tests, it missed measured formation enthalpies by 0.08 eV per atom and volumes by 2% on average. Its competing phases and elements may have used one too. Put on one zero, their energies agreed within 0.13 meV per atom in nine of ten, but about one magnetic run in fifty ended in another state."}, "notes": ["A learned potential took the relaxation's first steps, and DFT finished it. No distortion of lower symmetry was looked for, except any that an order of spins or orbitals brings, so the crystal may be unstable against one.", "The hull is built from a list of measured and predicted phases of these elements, in the same method. Most of those were relaxed by a learned potential and then loosely by DFT, which in a few left the potential's cell as it was.", "In our tests the cohesive energies of 22 transition metals missed by 0.4 eV per atom on average, and a compound carries its elements' errors in proportion.", "The states at the Fermi level are averaged over about 0.1 eV.", "The formation energy is relative to antiferromagnetic δ-Mn (lower in r²SCAN than its usual form) and fcc Cu.", "Our list of phases has no other structure of this formula, so none was compared.", "The relaxed crystal is itself among the listed phases, one from the Materials Project.", "r²SCAN can give a metal moments that are too large, or that the real one lacks, and can choose the wrong order."], "caution": "Some of these results are doubtful; see the notes after them.", "values": {"formation_energy_eV_per_atom": -0.01, "energy_above_hull_meV_per_atom": 35, "cohesive_energy_eV_per_atom": 3.74, "band_gap_eV": 0.0, "states_at_fermi_level_per_eV_per_atom": 0.4, "unenhanced_sommerfeld_coefficient_mJ_per_K2_per_mol_of_atoms": 0.95, "density_g_per_cm3": 8.26, "volume_Å3_per_atom": 12.34, "magnetic_order": "antiferromagnetic", "kind_of_order_is_decided_in_this_method": true, "net_moment_μB_per_formula_unit": 0.0, "dimensions_of_bonding": 3, "is_polar": false, "nearest_neighbours_Å": {"Cu–Cu": 2.55, "Mn–Cu": 2.6}, "neighbours": {"Mn": "12 Cu (6 at 2.60 and 6 at 2.61 Å) [anticuboctahedron]", "Cu": "8 Cu (2 at 2.55, 4 at 2.58 and 2 at 2.64 Å) and 4 Mn (2 at 2.60 and 2 at 2.61 Å) [anticuboctahedron]"}, "shortest_distances_of_other_pairs_Å": {"Mn–Mn": 3.67}, "lowest_mixture_of_other_formulas": [{"formula": "MnCu4", "space_group": "I4/m", "share_of_atoms": 0.893, "formation_energy_eV_per_atom": -0.036, "structure_is_by_analogy": true}, {"formula": "Mn2Cu", "space_group": "I4/mmm", "share_of_atoms": 0.107, "formation_energy_eV_per_atom": -0.118, "structure_is_from": "our own calculations"}], "energy_above_that_mixture_meV_per_atom": 35}, "structure": {"cell": {"a": 5.192, "c": 4.228}, "sites": [["Mn", "2c", "1/3", "2/3", 0.25], ["Cu", "6h", 0.8363, 0.6726, 0.25]], "relaxed_in": "r²SCAN", "before_relaxation": {"source": "a calculated one from the Materials Project", "space_group": "P6_3/mmc", "cell": {"a": 5.196, "c": 4.24}, "sites": [["Mn", "2c", "1/3", "2/3", 0.25], ["Cu", "6h", 0.8341, 0.6682, 0.25]]}}, "notes_on_the_results": {"notes": ["In its magnetic order, a distortion strains the crystal by up to 0.2% and shifts atoms by up to 0.03 Å, which is averaged out in the structure that is given."]}, "run_times": {"relaxation_and_ground_state": ["The learned potential PET-OMat, first guess at the structure, which DFT may not use (8 atoms): 8 s on 4 vCPUs (AMD EPYC).", "r²SCAN single point, 6 runs (8 atoms, spin-polarised): from 12 s (150 k-points) to 25 s (1,200 k-points) on 4 vCPUs (AMD EPYC), summing to 92 s.", "r²SCAN single point, 9 runs (spin-polarised): from 11 s (16 atoms, 320 k-points, light settings) to 1.7 min (32 atoms, 432 k-points) on 16 vCPUs (AMD EPYC), summing to 5.4 min.", "r²SCAN relaxation, 4 runs (spin-polarised): from 11 s (8 atoms, 441 k-points, 6 steps) to 49 s (32 atoms, 108 k-points, 4 steps) on 16 vCPUs (AMD EPYC), summing to 1.8 min.", "r²SCAN single point with band energies (32 atoms, 432 k-points, bands at 135 k-points, spin-polarised): 4.5 min on 16 vCPUs (AMD EPYC).", "Together these used 3.2 vCPU-hours."]}}